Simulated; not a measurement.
{"fragment": "Al(CH3)3", "formula": "AlC3H9", "face": "Rh(100)", "about": "Part of a network of reactions for the thermal atomic layer deposition of Rh on itself. The slab was cut from the crystal at rev-vdW-DF2's lattice (a = 3.811 Å), and is 7.6 Å thick, with its lowest 60% of atoms held. In rev-vdW-DF2 its surface energy is 14% above that of the lowest face that was tried, (111). In rev-vdW-DF2's tests of this slab with Cl, CO and an adatom, a finer k-mesh than the energies' moved an energy of adsorption by up to 0.01 eV (0.6%), a wider cell (where the site was the same) by 0.007 eV (0.4%), and more held layers by 0.02 eV (1.1%), where the percentages are of those energies' mean size.", "method": "Plane-wave PAW DFT. rev-vdW-DF2 made the structures and vibrations, from starts that learned potentials proposed, and r²SCAN+rVV10, optB88-vdW and RPBE are single points on those structures. optB88-vdW is close kin to rev-vdW-DF2, so their agreement shows little, and RPBE has no dispersion, so it binds large fragments too weakly. A star marks what is adsorbed. Each fragment is alone in its cell on a clean face, where a film that grows is crowded and rough. Energies are electronic, with no zero-point energy unless they say so. The slab is Rh80, with its lowest 48 atoms held, in a cell of 1.16 nm² by 25 Å, with a dipole correction. Its k-mesh is 2×2 shifted for structures and 3×3 for energies, which are extrapolated from a Gaussian smearing of 0.2 eV. Each energy had a search for lower electronic states. rev-vdW-DF2's also tested for a magnet, and the other methods have spin only where it found one. Free molecules and solids were relaxed in rev-vdW-DF2 too, in cells and meshes of their own, and each method has one cutoff for them and the slab. Atoms count as bonded within 1.22 times the sum of their covalent radii plus 0.1 Å, and hollows of different stacking aren't told apart. Wavenumbers are with the slab held still, so by the reduced mass the stretch of a bond to one of its atoms is too low, by up to about half where that atom is much the lighter.", "search": "The learned potential PET-MAD relaxed 112 starts, which were made by bringing the free molecule down onto the face, and as that could put its centre on the slab, 48 more that were docked. It then tried 64 changes to the lowest. Another learned potential relaxed 144 more starts. DFT relaxed 2 of the proposed structures.", "known_errors": ["Against 9 binding energies of H, O and small molecules on Ru, Rh and Ir, derived from measurements, the mean absolute error was 0.33 eV (29% of the mean size) in rev-vdW-DF2, 0.49 (43%) in r²SCAN+rVV10, 0.33 (29%) in optB88-vdW and 0.29 (25%) in RPBE. In rev-vdW-DF2, all of them were too strong. RPBE's error is mostly that of NH₃ and two alkanes, which it binds too weakly or not at all. In rev-vdW-DF2, 7 differences between them of over 0.2 eV (0.61 on average) were 25% off, and 100% had the right sign. So rev-vdW-DF2 missed our pass mark (0.2 eV and 25%, with differences under 50% off and 85% right in sign). Trends between faces are barely tested. No measured case had a halogen, a precursor or a large ligand, or was on Mo or a compound.", "In all 26 whole reactions that were checked against tabulated enthalpies (of metal halides, carbonyls and RuO₄), all four methods put the way from the gaseous precursor to the film too far uphill, by a mean 1.6 to 1.9 eV a molecule (47% to 57% of the mean size). Their spread doesn't show this error, and how it's shared among the steps is unknown.", "A random 75 early fragments were searched again, about three times as hard and from another seed. In rev-vdW-DF2 that found a state over 0.1 eV lower (3% of a mean formation energy) in 6 of them, by at most 0.8 eV. The larger ones among them had had about 50 to 65 starts on PET-MAD, where later ones have 112."], "first_starts_that_became_something_else_on_PET-MAD": {"Al(CH3)* + 2 CH3*": 99, "Al(CH3)2* + CH3*": 4}, "adsorption_energy_eV": {"reaction": "Al(CH3)3(g) → Al(CH3)3*", "rev-vdW-DF2": -2.33, "r²SCAN+rVV10": -2.85, "optB88-vdW": -2.2, "RPBE": -0.78, "range": "2.07 eV, 101% of their mean size (0.65 eV without RPBE)", "signs": "agree"}, "formation_energy_eV": {"reaction": "Al(solid) + 3 CH4(g) → Al(CH3)3* + 1.5 H2(g)", "rev-vdW-DF2": -0.32, "r²SCAN+rVV10": -0.67, "optB88-vdW": -0.38, "RPBE": 1.33, "range": "2.00 eV, 296% of their mean size (0.35 eV without RPBE)", "signs": "differ, but only by RPBE's"}, "desorption": {"about": "Whole, by detailed balance with an ideal gas, assuming that every collision sticks with no barrier, on 15 sites a nm². It may react sooner. The adsorbate's atoms vibrate harmonically on a rigid slab, with imaginary modes and those under 50 cm⁻¹ raised to that, which understates the entropy of what is loosely bound.", "°C": [200, 300, 400], "rev-vdW-DF2_zero_point_change_on_adsorbing_eV": 0.03, "free_energy_of_adsorption_at_10_Pa_eV": {"rev-vdW-DF2": [-0.85, -0.55, -0.25], "r²SCAN+rVV10": [-1.37, -1.07, -0.77], "optB88-vdW": [-0.72, -0.42, -0.12], "RPBE": [0.71, 1.01, 1.31]}, "log10_rate_constant_per_s": {"rev-vdW-DF2": [-5.1, -0.9, 2.0], "r²SCAN+rVV10": [-10.6, -5.5, -1.9], "optB88-vdW": [-3.7, 0.3, 3.0], "RPBE": [11.5, 12.8, 13.7], "range": [22.1, 18.3, 15.6], "range_without_RPBE": [6.9, 5.8, 4.9]}}, "in_rev-vdW-DF2": {"bonded": "Al to 4 Rh; C to 1 Rh (×3)", "bonds_to_the_slab_Å": {"Al1–Rh(s)": [2.39, 2.41, 2.41, 2.54], "C2–Rh(s)": [2.22], "C6–Rh(s)": [2.22], "C10–Rh(s)": [2.16]}, "own_bonds_Å": {"Al1–C2": 2.21, "Al1–C6": 2.21, "Al1–C10": 2.31}, "bader_charge_e": 0.95, "bader_charges_e": {"Al1": 2.16, "C2": -0.46, "C6": -0.46, "C10": -0.35}, "work_function_eV": {"clean": 5.37, "with_it": 4.42}, "d_band_centre_of_the_bonded_atoms_when_clean_eV": -1.7, "largest_move_of_a_slab_atom_Å": 0.2, "wavenumbers_cm-1": "89 104 117 143 149 174 175 232 267 277 286 289 410 419 443 585 604 647 657 672 684 1179 1182 1209 1336 1348 1363 1391 1395 1423 2746 2758 2807 2952 2960 2963 3018 3037 3037", "structure_Å": "Al1 0.00 0.00 1.50; C2 1.66 -1.16 2.38; H3 2.74 -0.96 2.43; H4 1.41 -2.16 2.75; H5 1.26 -0.45 3.15; C6 -1.16 1.66 2.38; H7 -0.45 1.26 3.15; H8 -2.17 1.42 2.75; H9 -0.95 2.74 2.43; C10 -1.54 -1.54 2.29; H11 -1.00 -0.99 3.10; H12 -2.60 -1.32 2.49; H13 -1.31 -2.60 2.49; Rh(s) -1.39 -1.39 0.14; Rh(s) -1.33 1.50 0.18; Rh(s) 1.50 -1.33 0.18; Rh(s) 1.44 1.44 0.00"}, "run_times": ["a search for a fragment's poses with the learned potential PET-MAD (93 atoms): 1,541 s on 16 vCPUs (Intel Xeon).", "relaxations with a learned potential, and not DFT (93 atoms): 38 s on one shared H100.", "rev-vdW-DF2 relaxation of a slab, 3 runs (80 to 93 atoms): 67 to 120 s each on 16 vCPUs (AMD EPYC, Intel Xeon).", "rev-vdW-DF2 single point on a slab, with a search for lower electronic states, 3 runs (80 to 93 atoms): 36 to 860 s each on 16 vCPUs (AMD EPYC, Intel Xeon).", "r²SCAN+rVV10 single point on a slab, with a search for lower electronic states, 2 runs (80 to 93 atoms): 157 to 714 s each on 16 vCPUs (AMD EPYC, Intel Xeon).", "optB88-vdW single point on a slab, with a search for lower electronic states, 2 runs (80 to 93 atoms): 100 to 129 s each on 16 vCPUs (Intel Xeon).", "RPBE single point on a slab, with a search for lower electronic states, 2 runs (80 to 93 atoms): 153 to 177 s each on 16 vCPUs (Intel Xeon).", "rev-vdW-DF2 force constants of an adsorbate by finite differences in the DFT code, 3 runs (93 atoms): 571 to 1,764 s each on 16 vCPUs (AMD EPYC, Intel Xeon)."]}